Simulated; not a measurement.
{"formula": "La4SbP2Se", "space_group": "P2/m", "property": "electric field gradients and quadrupole couplings", "method": {"name": "r²SCAN+rVV10", "program": "dft", "known_error": "In our tests on 74 crystals, 83 quadrupole couplings of various elements lay typically 10% from the measured ones, and within 25% four times in five, though small ones can be far off."}, "notes": ["The gradients are for atoms at rest. Vzz is the tensor's principal value of largest size. A coupling is the size of eQVzz/h, for the isotope's tabulated quadrupole moment Q (Stone, IAEA, INDC(NDS)-0833, 2021). A site's number counts its element's sites in the structure's order.", "Spin–orbit coupling is left out, which can move the gradients at and beside Sb. In our tests it moved some heavy elements' by next to nothing, and Bi's in Bi₂Se₃ by over half."], "caution": "Some of these results are doubtful; see the notes after them.", "structure": {"cell": {"a": 7.533, "b": 4.355, "c": 7.615, "beta": 109.3}, "sites": [["La", "2m", 0.247, 0, 0.7325], ["La", "2n", 0.2595, 0.5, 0.2683], ["Sb", "1a", 0, 0, 0], ["P", "1f", 0, 0.5, 0.5], ["P", "1g", 0.5, 0, 0.5], ["Se", "1e", 0.5, 0.5, 0]], "relaxed_in": "r²SCAN+rVV10", "starting_structure": "a calculated one from the Alexandria database"}, "values": {"sites": {"La1": {"Vzz_1e21_V_per_m2": -5.16, "asymmetry": 0.08, "isotope": "139La", "quadrupole_coupling_size_MHz": 25.7, "highest_NQR_line_MHz": 5.5}, "La2": {"Vzz_1e21_V_per_m2": 5.06, "asymmetry": 0.13, "isotope": "139La", "quadrupole_coupling_size_MHz": 25.2, "highest_NQR_line_MHz": 5.4}, "Sb": {"Vzz_1e21_V_per_m2": 1.21, "asymmetry": 0.47, "Vzz_axis": "at 33° to its shortest bond (to La)", "isotope": "121Sb", "quadrupole_coupling_size_MHz": 15.8, "highest_NQR_line_MHz": 4.57}, "P1": {"Vzz_1e21_V_per_m2": 0.31, "asymmetry": 0.09}, "P2": {"Vzz_1e21_V_per_m2": -0.34, "asymmetry": 0.61}, "Se": {"Vzz_1e21_V_per_m2": -1.84, "asymmetry": 0.27}}}, "ground_state": {"method": "r²SCAN+rVV10", "program": "dft", "energy_above_hull_meV_per_atom": 21, "magnetic_order": "none"}, "notes_on_the_results": {"notes": ["At Sb, a coarser mesh of k-points changes the gradient by 9%.", "By Löwdin's projections, Sb's p orbital along the axis of Vzz holds 1.30 electrons, and the two across it 1.29 each on average. These counts move charge from anions to cations, so they compare only between sites with like neighbours, and to about 0.03 electron. In our tests an imbalance of under 0.2 electron followed the gradient poorly.", "At La1, La2, P1, P2 and Se, a coarser mesh of k-points may change the gradient by up to a quarter, or by 0.04 × 10²¹ V/m² where it is small."]}, "run_times": {"this_property": ["r²SCAN+rVV10 single point with electric field gradients, 2 runs (8 atoms): 15 s (864 k-points) and 37 s (1,760 k-points) on 16 vCPUs (AMD EPYC).", "r²SCAN+rVV10 single point (8 atoms, 384 k-points): 15 s on 16 vCPUs (AMD EPYC).", "Together these used 18 vCPU-minutes."]}}